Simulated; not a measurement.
{"formula": "BaAg2SnSe4", "space_group": "I222", "property": "Seebeck coefficient against doping and temperature", "of": {"carriers": "electrons"}, "method": {"name": "Boltzmann equation at a constant relaxation time, on HSE06's bands with spin–orbit coupling, as our own script fitted them to its levels and r²SCAN's", "program": "The DFT code and BoltzTraP2 26.3.1", "known_error": "In our tests on 16 doped crystals with gaps under 1 eV in r²SCAN, it missed 66 measured coefficients by 20 μV/K in the median, and nine in ten by under 70."}, "notes": ["BoltzTraP2 interpolated the bands from 154 k-points that symmetry leaves distinct, and misses further points near the edges by about 1 meV.", "Each mass is that of one parabolic band with as many electrons and the same conductivity or Seebeck coefficient.", "The values without an axis are for grains of all orientations side by side.", "While one sign of carrier conducts, the coefficient depends on how the relaxation time changes with energy, and not on its length. The second set of values has scattering in proportion to the density of states, which in doped crystals missed measurements by more, nearly always falling short, and sometimes had the wrong sign.", "Doping only moves the Fermi level in the static crystal's bands, which is crude at 10²¹ per cm³. Phonon drag and polarons are left out, and whether the crystal can be so doped or so heated isn't calculated.", "The remaining notes are on the crystal's structure and ground state.", "r²SCAN+rVV10 puts Cu's and Ag's filled d levels too high, so such a compound's gap is typically 0.6 to 1.1 eV too narrow, and can close."], "caution": "Some of these results are doubtful; see the notes after them.", "structure": {"cell": {"a": 7.14, "b": 7.463, "c": 8.339}, "sites": [["Ag", "4i", 0, 0, 0.3208], ["Ba", "2b", 0.5, 0, 0], ["Sn", "2d", 0, 0.5, 0], ["Se", "8k", 0.205, 0.3019, 0.1738]], "relaxed_in": "r²SCAN+rVV10", "starting_structure": "a measured one from the Crystallography Open Database"}, "values": {"net_doping_per_cm3": [1e+18, 1e+19, 1e+20, 1e+21], "seebeck_coefficient_microvolt_per_K": {"300 K": [-327, -148, -48, null], "600 K": [-426, -236, -103, -68], "900 K": [-492, -314, -161, -82]}, "seebeck_coefficient_with_scattering_by_density_of_states_microvolt_per_K": {"300 K": [-274, -104, 4, null], "600 K": [-361, -172, -19, 69], "900 K": [-411, -226, -57, 58]}, "seebeck_coefficient_by_axis_microvolt_per_K": {"a": {"300 K": [-329, -149, -49, null], "600 K": [-428, -239, -104, -67], "900 K": [-498, -316, -162, -81]}, "b": {"300 K": [-324, -144, -43, null], "600 K": [-418, -228, -91, -61], "900 K": [-472, -300, -146, -74]}, "c": {"300 K": [-328, -148, -53, null], "600 K": [-429, -240, -114, -75], "900 K": [-505, -325, -176, -92]}}, "conductivity_over_relaxation_time_1e18_per_ohm_m_s": {"300 K": [0.1, 1.0, 8.1, null], "600 K": [0.094, 0.92, 7.3, 31], "900 K": [0.077, 0.74, 5.8, 26]}, "conductivity_over_relaxation_time_by_axis_1e18_per_ohm_m_s": {"a": {"300 K": [0.15, 1.5, 13, null], "600 K": [0.14, 1.4, 11, 48], "900 K": [0.12, 1.1, 9.0, 40]}, "b": {"300 K": [0.095, 0.9, 6.5, null], "600 K": [0.083, 0.8, 5.8, 20], "900 K": [0.065, 0.61, 4.6, 17]}, "c": {"300 K": [0.064, 0.62, 5.1, null], "600 K": [0.059, 0.57, 4.8, 24], "900 K": [0.049, 0.47, 3.9, 20]}}, "undoped_seebeck_coefficient_microvolt_per_K": {"600 K": -98, "900 K": -23}, "undoped_seebeck_coefficient_with_scattering_by_density_of_states_microvolt_per_K": {"600 K": -264, "900 K": -109}, "undoped_seebeck_coefficient_by_axis_microvolt_per_K": {"a": {"600 K": -238, "900 K": -135}, "b": {"600 K": 109, "900 K": 150}, "c": {"600 K": -167, "900 K": -92}}, "undoped_conductivity_over_relaxation_time_1e18_per_ohm_m_s": {"600 K": 0.00047, "900 K": 0.015}, "undoped_conductivity_over_relaxation_time_by_axis_1e18_per_ohm_m_s": {"a": {"600 K": 0.00062, "900 K": 0.019}, "b": {"600 K": 0.00051, "900 K": 0.016}, "c": {"600 K": 0.00027, "900 K": 0.0087}}, "undoped_carriers_of_each_sign_per_cm3": {"600 K": 2800000000000000.0, "900 K": 1e+17}, "fermi_level_above_the_conduction_band_bottom_eV": {"300 K": [-0.03, 0.05, 0.24, null], "600 K": [-0.12, 0.01, 0.21, 0.47], "900 K": [-0.25, -0.07, 0.16, 0.43]}, "conductivity_mass_in_electron_masses": {"300 K": [0.27, 0.28, 0.35, null], "600 K": [0.3, 0.31, 0.39, 0.92], "900 K": [0.37, 0.38, 0.48, 1.1]}, "seebeck_mass_in_electron_masses": {"300 K": [0.27, 0.28, 0.35, null], "600 K": [0.3, 0.3, 0.4, 1.2], "900 K": [0.37, 0.38, 0.49, 0.96]}, "highest_power_factor_over_relaxation_time_1e10_W_per_m_K2_s": {"300 K": 7.7, "600 K": 14, "900 K": 19}, "doping_at_that_power_factor_per_cm3": {"300 K": 1e+21, "600 K": 9e+20, "900 K": 5e+20}, "seebeck_coefficient_at_that_power_factor_microvolt_per_K": {"300 K": -47, "600 K": -69, "900 K": -102}, "with_a_coefficient_of_at_least_100_microvolt_per_K": {"highest_power_factor_over_relaxation_time_1e10_W_per_m_K2_s": {"300 K": 2.2, "600 K": 7.8}, "doping_at_that_power_factor_per_cm3": {"300 K": 1e+19, "600 K": 1e+20}, "seebeck_coefficient_at_that_power_factor_microvolt_per_K": {"300 K": -130, "600 K": -100}}, "gap_of_these_bands_eV": 0.88}, "ground_state": {"method": "r²SCAN+rVV10", "program": "dft", "energy_above_hull_meV_per_atom": 0, "magnetic_order": "none"}, "notes_on_the_results": {"notes": ["The bands are r²SCAN's, corrected by a fit to HSE06's own levels at 36 k-points. Near the edges the fit misses a point that is left out of it by about 2 meV, on average.", "The bands have a gap of 0.88 eV, against a gap of 0.42 eV in r²SCAN with spin–orbit coupling. HSE06 was made self-consistent on a thin k-mesh, which can widen a narrow gap by about 0.05 eV.", "Within 0.3 eV of their bottom, the conduction bands have minima at Γ (one valley) and at the zone-boundary point k = (0, 0, 1) (one valley, 0.26 eV higher). Here k is in the reciprocal axes of the conventional cell. Valleys with a barrier of under 15 meV between them count as one.", "The undoped crystal's own electrons and holes change the coefficient by 10 μV/K or more up to 10¹⁸ per cm³ at 900 K, and the second set's often at heavier doping and lower temperature too. Those values hang on the gap, and on giving electrons and holes the same relaxation time.", "The undoped values hang on the gap, and the coefficient above all on the assumption that electrons and holes have the same relaxation time. At 600 K they hold only for a perfect crystal, since a real one's defects can outnumber so few carriers. At 300 K the gap is too wide for the sums to give them.", "A null Seebeck coefficient at one doping is where the Fermi level would lie over 0.5 eV beyond the gap, which wasn't calculated.", "The highest power factor is sought among the dopings of 10¹⁷ to 10²¹ per cm³ that give the coefficient the carriers' own sign, and leave the Fermi level within 0.5 eV of the gap. At 300 K it is still rising at one of those limits. At 300 and 600 K its coefficient is under 100 μV/K in size, so the carriers' own conduction of heat would leave a poor thermoelectric."]}, "run_times": {"this_property": ["r²SCAN single point, 2 runs (8 atoms): 7 s (45 k-points) and 13 s (192 k-points) on 4 vCPUs (AMD EPYC).", "r²SCAN single point with band energies, 2 runs (8 atoms, 108 k-points): 13 s (bands at 8 k-points) and 33 s (bands at 95 k-points) on 4 vCPUs (AMD EPYC).", "r²SCAN+SOC single point with band energies, 8 runs (8 atoms, 96 k-points): from 14 s (bands at 6 k-points) to 42 s (bands at 74 k-points) on 16 vCPUs (AMD EPYC), summing to 3.3 min.", "Gaussian-process model of a hybrid's correction to the bands, 3 runs: 1 s each on 4 vCPUs (Intel Xeon), summing to 3 s.", "HSE06+SOC single point with band energies, 2 runs (8 atoms, 16 k-points, light settings): 3.8 min (bands at 12 k-points) and 4.4 min (bands at 18 k-points) on 16 vCPUs (AMD EPYC).", "BoltzTraP2, band interpolation and Boltzmann transport (8 atoms, 4 bands, 154 irreducible k-points): 6 s on 4 vCPUs (Intel Xeon).", "BoltzTraP2, band interpolation and search for valleys (8 atoms, 4 bands, 154 irreducible k-points): 9 s on 4 vCPUs (Intel Xeon).", "Together these used 3.2 vCPU-hours."]}}